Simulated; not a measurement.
{"formula": "K2PtO2", "space_group": "Immm", "property": "Bader charges", "method": {"name": "r²SCAN, with Bader's analysis of the density", "program": "our DFT code", "known_error": "In our tests on over 100 crystals, our DFT code's and VASP's mean charges of an element differed by 0.01 e in the median, and by about 0.3 e at most, in perchlorates, where our DFT code's match a calculation with all the electrons."}, "notes": ["A Bader charge is not an oxidation state: in a salt it's usually smaller, and in an alloy it also counts how the atoms share the space.", "Our own script averages the atoms' charges, and gives any maximum of the density on a bond between two like atoms of a non-metal or metalloid to those atoms.", "The values leave out spin–orbit coupling.", "The remaining notes are on the crystal's structure and ground state.", "In our tests on compounds of Rh, Ir, Pd, Pt or Au with oxygen or a halogen, the gap in r²SCAN was typically 30 to 50% narrower than HSE06's, which may itself be too wide."], "values": {"mean_charges_e": {"K": 0.81, "Pt": 0.61, "O": -1.11}, "mean_basin_volumes_Å3": {"K": 17.5, "Pt": 20.2, "O": 13.4}}, "structure": {"cell": {"a": 3.19, "b": 5.989, "c": 8.588}, "sites": [["K", "4i", 0, 0, 0.3252], ["Pt", "2b", 0, 0.5, 0.5], ["O", "4g", 0, 0.2182, 0]], "relaxed_in": "r²SCAN", "starting_structure": "a calculated one from the Alexandria database"}, "ground_state": {"method": "r²SCAN", "program": "our DFT code", "energy_above_hull_meV_per_atom": 0, "magnetic_order": "none"}, "notes_on_the_results": {"notes": ["The remaining notes are on the crystal's structure and ground state.", "An estimate puts this formula's other structure higher. It rests on a stored DFT result in our DFT code's r²SCAN+rVV10, shifted by a fit to the scale of our DFT code's r²SCAN. Only the shift depends on a structure that a learned potential relaxed."]}, "run_times": {"this_property": ["Our DFT code, r²SCAN single point with Bader charges (5 atoms, 576 k-points): 14 s on 4 vCPUs (Intel Xeon)."]}}